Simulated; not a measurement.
{"material": "amorphous SiO₂/largely crystalline HfO₂ with an oxide layer of 75% Ti and 25% Mg", "family": "dipole layers between amorphous silica and largely crystalline hafnia", "design": {"dopant": "Mg", "codopant": "Ti", "share": 75}, "added_cations_1e14_per_cm2": {"Mg": 1.81, "Ti": 5.44}, "method": "Learned potentials made this structure. NEP89 quenched the two films, and PET-MAD relaxed them, and then, with every mass set to 25 u, melted the middle of the stack at 5000 K, held it at 3200 K for 4.5 ps, cooled it to 1400 K in 9 ps and then to 100 K, and relaxed it. r²SCAN at 500 eV (PAW, Γ point, dipole correction) then relaxed it for up to 12 steps, towards 0.12 eV/Å. Atoms tagged 0 stayed where the potentials put them, and those tagged 2 moved as one body. The undoped stacks' and crystalline oxides' values were calculated beforehand in the DFT code, with the same PAW files. A threshold shift is the vacuum step of a blank, which is the same stack with a layer of HfO₂, less this stack's.", "check_against_measurements": "This method missed its check: for six elements, differences between mean shifts were 0.32 V off, where 0.25 was allowed and predicting no change gives 0.44. That supports a large change's direction, and not its size. The other quantities are unchecked. Measured with Ti alone, in other stacks: about +0.25 V for 1 nm of its oxide (Maeng et al., Applied Physics Letters 96, 082905, 2010).", "limits": "There is no silicon channel, gate metal or fixed charge, and the layer was put at the interface by hand. The potentials have no explicit long-range electrostatics. PET-MAD's energies favour large dipoles more than r²SCAN's do, so it probably exaggerates differences between layers. The slab's free faces can set its gap. The melt's height is fixed by an assumed volume for each oxide, which the added thickness mostly repeats.", "note": "This is one small glass. Its step scatters from glass to glass by 0.6 to 1.2 V, depending on the layer, so only the mean of many is a prediction. A state's shares are as the DFT code divides it among the atoms, and another division would give other shares.", "zero_of_the_shifts": "The blank only adds HfO₂ to HfO₂, which should shift nothing, yet its vacuum step lies 0.26 ± 0.05 V from that of the stack with no layer, for an unknown cause. So the zero of these shifts is unsure by about that much, and those from the blank were mostly more negative than the measured ones. This layer's mean shift is negative from the blank and positive from the stack with no layer, so the calculation doesn't show which way it moves a threshold.", "threshold_shift_of_all_cells_V": {"mean": -0.209, "standard_error": 0.064, "cells": 125, "mean_from_the_stack_with_no_layer": 0.057}, "r2SCAN": {"vacuum_step_hafnia_less_silica_eV": 0.081, "slab_gap_eV": 1.975, "highest_filled_state_shares": {"O": 0.96, "Si": 0.0, "Hf": 0.04, "Ti": 0.0, "Mg": 0.0}, "lowest_empty_state_shares": {"O": 0.21, "Si": 0.02, "Hf": 0.0, "Ti": 0.77, "Mg": 0.0}, "threshold_shift_V": -1.776, "largest_force_left_eV_per_angstrom": 0.076, "dopants": {"Mg": {"effective_coordination_number": 4.43, "oxygen_bond_angstrom": 2.018, "share_of_its_oxygens_on_Si": 0.56, "share_of_its_oxygens_on_Hf": 0.44}, "Ti": {"effective_coordination_number": 4.63, "oxygen_bond_angstrom": 1.893, "share_of_its_oxygens_on_Si": 0.5, "share_of_its_oxygens_on_Hf": 0.42}}, "Si_O_Si_bridges": 38, "oxygens_on_one_Si": 20, "O_O_bonds": 0}, "structure_from_the_learned_potentials": {"cell_angstrom": [10.5, 10.5, 29.0], "elements": "O O O O O Si Si O O O O O O O Si O O Si O O O Si Si Si Si O O Si O O O Si O Si O O O O O O O Si O O O Si O Si O O Si Si O O Si O Si O O Si Si O O O Si O Si O O Si O Si O O O O Hf Hf O Hf Hf O O O O O O O O Hf O O Hf Hf O Hf O Hf Hf O O O Hf O Hf Hf O Hf O Hf O O O O Hf O Hf Hf O Hf O Hf O Hf O O O O O O O O O O O O O O O Hf Hf Hf O O O O O Ti Ti O Ti O Ti O Ti O Mg O Ti Mg O O O O O O", "tags": "0001000011000001111000010111010011111001001001101011111011010011100111102112122122111112222121222111112112221121221212221112111222121122212121121111111111111111111111", "positions_angstrom": [[8.595, 2.858, 5.364], [7.49, 2.323, 7.674], [4.572, 2.184, 7.958], [7.196, 7.357, 16.792], [8.938, 7.068, 8.615], [7.246, 3.088, 6.265], [4.482, 1.883, 6.369], [7.182, 4.684, 6.547], [4.504, 2.535, 10.558], [4.486, 8.585, 10.285], [0.291, 10.341, 8.028], [3.583, 8.041, 5.912], [9.866, 8.601, 6.322], [5.073, 6.066, 6.476], [10.054, 2.414, 5.966], [8.919, 3.905, 12.388], [0.498, 8.136, 14.824], [4.526, 1.41, 9.436], [5.917, 1.846, 12.728], [5.875, 2.416, 5.685], [7.478, 7.368, 6.514], [3.532, 6.531, 6.516], [8.811, 2.454, 8.596], [3.18, 9.347, 9.669], [6.568, 6.095, 7.05], [8.82, 3.681, 9.646], [1.863, 3.717, 11.869], [3.134, 0.268, 16.197], [2.935, 6.519, 8.036], [3.417, 4.876, 10.067], [10.207, 0.818, 5.628], [3.209, 9.513, 6.5], [2.625, 6.195, 12.159], [0.239, 10.386, 11.934], [1.69, 9.826, 12.482], [0.756, 3.115, 14.161], [8.924, 1.123, 9.481], [2.65, 5.409, 5.702], [6.499, 6.269, 8.672], [3.226, 0.476, 9.871], [4.184, 0.282, 6.124], [2.167, 3.931, 6.243], [1.058, 5.868, 9.8], [8.343, 9.506, 8.141], [10.048, 2.59, 7.576], [7.662, 6.858, 9.636], [4.441, 4.179, 12.454], [9.527, 10.202, 9.038], [8.52, 7.27, 13.704], [0.786, 3.398, 5.54], [3.133, 4.713, 11.663], [3.033, 0.007, 13.158], [10.089, 9.712, 10.534], [0.37, 1.503, 11.956], [10.17, 7.167, 13.893], [2.064, 4.099, 7.878], [1.403, 2.484, 12.79], [4.465, 10.152, 12.458], [1.741, 9.798, 5.904], [8.179, 4.268, 11.012], [8.673, 8.107, 7.346], [3.147, 9.31, 8.102], [8.159, 5.894, 10.828], [4.344, 0.181, 17.302], [9.174, 10.299, 14.496], [3.262, 2.797, 5.838], [2.335, 5.307, 8.948], [7.256, 8.229, 10.437], [5.807, 0.418, 9.804], [5.418, 3.041, 11.786], [9.525, 9.873, 12.912], [0.245, 10.005, 6.438], [3.898, 2.721, 23.57], [2.237, 0.88, 19.278], [7.469, 8.596, 19.002], [1.457, 2.72, 23.63], [0.327, 0.971, 19.453], [2.606, 4.47, 23.204], [9.106, 7.969, 21.616], [1.223, 8.205, 16.806], [0.018, 6.219, 22.106], [9.147, 9.724, 23.566], [4.839, 6.243, 19.936], [7.19, 0.527, 17.379], [10.462, 7.376, 12.246], [2.45, 6.743, 16.141], [4.94, 9.7, 19.676], [9.146, 2.724, 23.568], [6.705, 2.722, 23.623], [2.605, 0.969, 23.203], [6.386, 0.972, 21.805], [3.796, 2.815, 18.058], [7.852, 4.471, 23.197], [4.04, 4.445, 19.41], [1.456, 9.718, 23.629], [0.019, 2.721, 22.1], [9.109, 0.978, 21.612], [0.556, 2.037, 16.14], [4.125, 1.095, 19.282], [3.61, 4.605, 15.398], [0.704, 3.985, 16.875], [0.075, 2.898, 19.934], [2.605, 7.968, 23.206], [2.726, 1.601, 13.117], [9.275, 4.125, 14.304], [5.267, 6.222, 22.096], [6.382, 4.472, 21.806], [7.853, 7.97, 23.198], [4.667, 7.832, 17.551], [4.513, 3.117, 16.286], [3.858, 0.972, 21.618], [10.179, 1.262, 17.688], [6.706, 6.222, 23.621], [3.899, 9.724, 23.575], [9.295, 7.973, 19.418], [3.857, 7.976, 21.619], [3.847, 7.945, 19.44], [7.855, 0.972, 23.195], [1.134, 0.97, 21.814], [0.021, 9.719, 22.099], [10.313, 9.615, 19.961], [0.194, 4.596, 18.86], [6.567, 3.276, 16.819], [5.268, 2.721, 22.097], [5.078, 5.119, 17.479], [8.761, 4.939, 18.178], [5.071, 2.726, 20.048], [1.132, 4.472, 21.818], [1.458, 6.219, 23.636], [3.901, 6.222, 23.572], [2.128, 8.055, 18.661], [6.706, 9.722, 23.624], [10.035, 7.754, 17.616], [2.722, 1.842, 15.932], [9.103, 4.477, 21.613], [3.854, 4.475, 21.616], [9.147, 6.221, 23.577], [5.585, 1.59, 15.27], [1.134, 7.966, 21.817], [6.25, 9.206, 17.588], [5.267, 9.722, 22.1], [7.26, 5.23, 17.055], [6.867, 9.554, 12.609], [6.383, 7.972, 21.807], [5.46, 6.772, 14.969], [1.939, 8.514, 10.255], [3.408, 10.116, 14.704], [4.282, 6.356, 16.21], [1.387, 7.051, 11.144], [2.209, 4.907, 19.089], [7.169, 7.845, 15.054], [10.323, 6.268, 19.962], [7.346, 1.738, 16.121], [7.838, 0.798, 14.393], [6.024, 0.307, 13.832], [0.106, 5.65, 14.337], [1.681, 5.022, 15.461], [1.775, 10.113, 16.735], [5.815, 9.545, 11.01], [8.47, 8.382, 12.044], [7.891, 5.167, 15.214], [10.496, 0.579, 14.887], [6.658, 3.797, 11.107], [6.1, 9.356, 15.299], [8.618, 9.112, 15.392], [9.012, 2.677, 15.681]]}, "structure_after_r2SCAN": {"cell_angstrom": [10.5, 10.5, 29.0], "elements": "O O O O O Si Si O O O O O O O Si O O Si O O O Si Si Si Si O O Si O O O Si O Si O O O O O O O Si O O O Si O Si O O Si Si O O Si O Si O O Si Si O O O Si O Si O O Si O Si O O O O Hf Hf O Hf Hf O O O O O O O O Hf O O Hf Hf O Hf O Hf Hf O O O Hf O Hf Hf O Hf O Hf O O O O Hf O Hf Hf O Hf O Hf O Hf O O O O O O O O O O O O O O O Hf Hf Hf O O O O O Ti Ti O Ti O Ti O Ti O Mg O Ti Mg O O O O O O", "tags": "0001000011000001111000010111010011111001001001101011111011010011100111102112122122111112222121222111112112221121221212221112111222121122212121121111111111111111111111", "positions_angstrom": [[8.595, 2.858, 5.364], [7.49, 2.323, 7.674], [4.572, 2.184, 7.958], [7.067, 7.459, 16.672], [8.938, 7.068, 8.615], [7.246, 3.088, 6.265], [4.482, 1.883, 6.369], [7.182, 4.684, 6.547], [4.44, 2.573, 10.523], [4.448, 8.583, 10.296], [0.291, 10.341, 8.028], [3.583, 8.041, 5.912], [9.866, 8.601, 6.322], [5.073, 6.066, 6.476], [10.054, 2.414, 5.966], [8.86, 3.919, 12.366], [0.394, 8.269, 14.758], [4.502, 1.419, 9.438], [5.851, 1.895, 12.667], [5.875, 2.416, 5.685], [7.478, 7.368, 6.514], [3.532, 6.531, 6.516], [8.811, 2.454, 8.596], [3.156, 9.356, 9.671], [6.568, 6.095, 7.05], [8.796, 3.688, 9.634], [1.802, 3.782, 11.825], [3.036, 0.436, 16.118], [2.935, 6.519, 8.036], [3.418, 4.909, 10.066], [10.207, 0.818, 5.628], [3.209, 9.513, 6.5], [2.575, 6.251, 12.126], [0.172, 10.437, 11.91], [1.616, 9.871, 12.462], [0.657, 3.172, 14.096], [8.926, 1.124, 9.474], [2.65, 5.409, 5.702], [6.499, 6.269, 8.672], [3.196, 0.487, 9.852], [4.184, 0.282, 6.124], [2.167, 3.931, 6.243], [1.049, 5.874, 9.781], [8.343, 9.506, 8.141], [10.048, 2.59, 7.576], [7.651, 6.878, 9.634], [4.397, 4.223, 12.435], [9.527, 10.202, 9.038], [8.438, 7.337, 13.681], [0.786, 3.398, 5.54], [3.087, 4.763, 11.655], [2.956, 0.078, 13.11], [10.074, 9.71, 10.518], [0.308, 1.552, 11.887], [10.083, 7.248, 13.869], [2.064, 4.099, 7.878], [1.316, 2.546, 12.738], [4.386, 10.221, 12.418], [1.741, 9.798, 5.904], [8.132, 4.284, 10.988], [8.673, 8.107, 7.346], [3.147, 9.31, 8.102], [8.14, 5.909, 10.818], [4.214, 0.326, 17.238], [9.05, 10.409, 14.418], [3.262, 2.797, 5.838], [2.335, 5.307, 8.948], [7.23, 8.251, 10.41], [5.782, 0.442, 9.819], [5.361, 3.09, 11.738], [9.419, 9.95, 12.848], [0.245, 10.005, 6.438], [3.72, 2.897, 23.468], [2.06, 1.122, 19.138], [7.341, 8.714, 18.888], [1.278, 2.896, 23.529], [0.149, 1.146, 19.384], [2.427, 4.646, 23.103], [8.928, 8.145, 21.514], [1.116, 8.394, 16.74], [-0.161, 6.395, 22.004], [8.968, 9.9, 23.464], [4.699, 6.411, 19.832], [7.064, 0.671, 17.324], [10.389, 7.419, 12.221], [2.329, 6.899, 16.11], [4.798, 9.87, 19.588], [8.968, 2.9, 23.467], [6.526, 2.898, 23.522], [2.426, 1.145, 23.102], [6.207, 1.148, 21.703], [3.687, 2.986, 17.946], [7.673, 4.647, 23.096], [3.909, 4.619, 19.307], [1.278, 9.894, 23.527], [-0.159, 2.897, 21.998], [8.93, 1.154, 21.511], [0.471, 2.09, 16.098], [3.956, 1.27, 19.209], [3.51, 4.781, 15.308], [0.589, 4.056, 16.803], [-0.097, 3.076, 19.832], [2.427, 8.144, 23.104], [2.645, 1.666, 13.046], [9.196, 4.203, 14.274], [5.089, 6.398, 21.994], [6.203, 4.648, 21.705], [7.674, 8.146, 23.096], [4.544, 7.99, 17.455], [4.409, 3.281, 16.188], [3.68, 1.148, 21.517], [10.017, 1.334, 17.605], [6.527, 6.398, 23.52], [3.72, 9.9, 23.474], [9.179, 8.133, 19.328], [3.678, 8.152, 21.517], [3.722, 8.12, 19.358], [7.676, 1.148, 23.094], [0.955, 1.146, 21.713], [-0.158, 9.895, 21.998], [10.167, 9.778, 19.863], [0.074, 4.755, 18.78], [6.447, 3.396, 16.764], [5.089, 2.897, 21.995], [4.97, 5.289, 17.37], [8.663, 5.099, 18.049], [4.905, 2.896, 19.953], [0.953, 4.648, 21.717], [1.28, 6.395, 23.535], [3.723, 6.398, 23.471], [2.009, 8.293, 18.578], [6.528, 9.898, 23.522], [9.931, 7.925, 17.52], [2.657, 2.003, 15.814], [8.924, 4.653, 21.512], [3.676, 4.651, 21.514], [8.968, 6.397, 23.476], [5.48, 1.718, 15.201], [0.955, 8.142, 21.715], [6.122, 9.354, 17.513], [5.089, 9.898, 21.999], [7.142, 5.356, 16.962], [6.763, 9.527, 12.619], [6.205, 8.148, 21.705], [5.304, 6.994, 14.823], [1.899, 8.539, 10.237], [3.324, 10.218, 14.662], [4.169, 6.537, 16.112], [1.317, 7.08, 11.122], [2.086, 5.091, 18.96], [7.033, 7.974, 14.957], [10.179, 6.427, 19.858], [7.242, 1.875, 16.071], [7.725, 0.911, 14.31], [5.915, 0.393, 13.83], [0.009, 5.743, 14.345], [1.584, 5.152, 15.472], [1.626, 10.344, 16.617], [5.766, 9.56, 11.027], [8.394, 8.427, 12.026], [7.747, 5.213, 15.117], [10.369, 0.696, 14.787], [6.601, 3.838, 11.045], [5.975, 9.53, 15.253], [8.478, 9.23, 15.314], [8.921, 2.76, 15.632]]}, "run_times": ["melt and quench of 2 cells with the learned potential PET-MAD, 64 runs (166 atoms): 2,293 to 5,733 s each on 4 vCPUs (AMD EPYC, Intel Xeon).", "r²SCAN relaxation, 127 runs (166 atoms): 90 to 1,188 s each on 16 vCPUs (AMD EPYC, Intel Xeon).", "HSE06 single point, 4 runs (166 atoms): 429 to 590 s each on 16 vCPUs (AMD EPYC)."]}